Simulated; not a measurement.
{"material": "Pm-3m PdCu₃(100) on Pnma Ni₂Si(100)", "family": "joints between two conductors", "design": {"substrate": "Ni2Si", "film": "PdCu3", "fit": 1}, "method": "One abrupt interface between two stoichiometric slabs in vacuum, at 0 K, with the film strained to the substrate. Indices are on the axes of each space group's standard setting. Each crystal was relaxed beforehand in r²SCAN+rVV10 in VASP. The learned potential PET-MAD ranked its faces and endings, and with D3 chose the arrangement, and but for magnetic metals and some other magnets set the film's thinning and inner displacements and each slab's far face, which DFT holds as they are. r²SCAN+rVV10 in our DFT code (PAW, 480 eV, dipole correction) relaxed up to 6 Å on each side of the interface, and the same atoms of each slab alone, for up to three pairs of endings. The values are those of the pair with the highest work of separation less the cost of its two cuts, which is the potential's less what the bare slabs gain in DFT.", "check_against_measurements": {"summary": "The works were compared with published values for 30 pairs. The 6 pairs of solid elements, whose values rest on estimated surface energies, were 0.27 J/m² off (root mean square), but the 24 of a metal on a carbide, nitride or boride, mostly measured as liquid drops and then raised by 28% (the median by which the solid metals' calculated surface energies exceed their liquids' measured surface tensions), were 1.3 J/m² too high on average, and their differences hardly beat predicting none (1.15 against 1.26 J/m²). The work functions of 41 faces, nearly all of elements, were 0.31 eV off, and 0.11 eV too low on average. Works between other compounds, and the distance, are unchecked. About a fifth of the library was added after this comparison: most of its magnets, ordered alloys and semimetals, every crystal of over 24 atoms, and those with Pr, Nd or a noble gas.", "properties": {"work of separation": {"bar": "missed, with an error in a change of 1.18 J/m², against a bar of 0.45 and 1.44 for predicting no change", "least_change_taken_as_resolved": "1.45 J/m²"}, "contact potential": {"bar": "missed, with an error in a change of 0.41 eV, against a bar of 0.30 and 0.82 for predicting no change", "least_change_taken_as_resolved": "0.45 eV"}}}, "warnings": ["Nothing tests how far the two crystals would react in time, or whether this interface could be grown. Other faces, endings or oxygen contents can give very different values."], "substrate": {"formula": "Ni2Si", "space_group": "Pnma", "lattice_lengths_A": [4.913, 3.698, 6.996], "face": "(100)", "cells_in_the_ending": 1, "outer_planes_before_relaxing": "Ni, NiSi at 0.7 Å, NiSi at 1.3 Å, Ni at 2.0 Å", "on_the_relaxed_bare_face": "each element's outermost atom lies at a depth of 0.0 Å for Ni and 0.6 Å for Si", "bare_work_function_eV": 4.83}, "film": {"formula": "PdCu3", "space_group": "Pm-3m", "lattice_lengths_A": [3.665, 3.665, 3.665], "face": "(100)", "cells_in_the_ending": 1, "outer_planes_before_relaxing": "PdCu, Cu₂ at 1.8 Å", "on_the_relaxed_bare_face": "each element's outermost atom lies at a depth of 0.0 Å for Pd and 0.1 Å for Cu", "note": "The lattice lengths are the unstrained crystal's, and the bare levels the strained film's.", "bare_work_function_eV": 4.99}, "fit": "2 cells of PdCu₃(100) on 1 of Ni₂Si(100), with [010] along [010], in 25.9 Å² and 62 atoms; the film is strained by +0.9% and −4.6% in the plane and +2.6% along its normal", "values": {"work_of_separation_J_per_m2": 3.71, "shortest_distance_across_A": 2.39, "contact_potential_eV": 0.16}, "standard_errors": {"work_of_separation_J_per_m2": 0.02, "contact_potential_eV": 0.01, "shortest_distance_across_A": 0.03}, "definitions": {"work_of_separation_J_per_m2": "The energy to part the interface into two relaxed slabs, with the film still strained.", "shortest_distance_across_A": "The shortest distance between an atom of the substrate and one of the film.", "contact_potential_eV": "The film's work function less the substrate's, on the bare faces that join.", "standard_errors": "Rough allowances for tied endings, a field in a slab, charge in r²SCAN's bands or a semimetal's gap on the k-mesh. They aren't statistical, and leave out the method's own error."}, "search": ["the learned potential PET-MAD, with D3's dispersion, relaxed 48 placings of 6 pairs of endings, and has a work of separation of 3.99 J/m² for this one", "Ni₂Si ends, before relaxing and in one cell of its face, in Ni, NiSi at 0.7 Å, NiSi at 1.3 Å, Ni at 2.0 Å", "PdCu₃ ends, before relaxing and in one cell of its face, in PdCu, Cu₂ at 1.8 Å"], "other_endings": ["in the same DFT with Ni₂Si ending in Ni, Ni at 0.4 Å, NiSi at 1.1 Å, NiSi at 1.7 Å and PdCu₃ ending in Cu₂, PdCu at 1.8 Å, which ranks 0.05 J/m² behind: contact potential +0.14 eV and work of separation 3.74 J/m², with a bare work function of 4.58 eV for Ni₂Si, a bare work function of 4.72 eV for PdCu₃ and Cu–Ni nearest across (its joined cell's furthest atom, of Si, moved 0.80 Å)", "in the same DFT with PdCu₃ ending in Cu₂, PdCu at 1.8 Å, which ranks 0.18 J/m² behind: contact potential −0.11 eV and work of separation 3.53 J/m², with a bare work function of 4.72 eV for PdCu₃ and Cu–Si nearest across (its joined cell's furthest atom, of Si, moved 0.57 Å)", "another pair of endings ties with the first, in this ranking or in the potential's alone, so its values could have come first"], "bonding": "shortest distance across 2.39 Å (Cu–Ni, the film's atom first); contacts within 1.17 times their covalent radii and 0.7 Å of both atoms' shortest: Cu–Ni 11.6 per nm² at 2.39–2.63 Å, Cu–Si 3.9 per nm² at 2.39 Å, Pd–Ni 19.3 per nm² at 2.51–2.78 Å, Pd–Si 11.6 per nm² at 2.54–2.57 Å", "structure": {"cell_A": [[3.698, 0.0, 0.0], [0.0, 6.996, 0.0], [0.0, 0.0, 40.32]], "symbols": "Ni Ni Si Si Ni Ni Ni Ni Si Si Ni Ni Ni Ni Si Si Ni Ni Ni Ni Si Si Ni Ni Ni Ni Si Si Ni Ni Cu Cu Pd Cu Cu Cu Pd Cu Cu Cu Pd Cu Cu Cu Pd Cu Cu Cu Pd Cu Cu Cu Pd Cu Cu Cu Pd Cu Cu Cu Pd Cu", "substrate_atoms": 30, "positions_from_the_learned_potential_A": [[0.92, 4.84, 7.18], [0.93, 0.35, 7.8], [0.93, 2.63, 7.83], [2.78, 6.07, 7.88], [2.77, 3.86, 8.49], [2.77, 1.46, 8.95], [0.93, 5.47, 9.48], [0.92, 3.02, 10.12], [0.93, 0.73, 10.16], [2.77, 4.25, 10.72], [2.77, 6.54, 10.81], [2.77, 1.97, 11.45], [0.92, 4.97, 11.89], [0.92, 0.42, 12.47], [0.92, 2.7, 12.66], [2.77, 6.2, 13.06], [2.77, 3.92, 13.25], [2.77, 1.45, 13.86], [0.92, 5.54, 14.31], [0.93, 3.08, 14.88], [0.93, 0.79, 15.09], [2.78, 4.28, 15.54], [2.77, 6.56, 15.74], [2.78, 2.04, 16.24], [0.93, 4.98, 16.75], [0.92, 0.38, 17.32], [0.92, 2.63, 17.9], [2.77, 6.13, 18.05], [2.77, 3.88, 17.92], [2.77, 1.38, 18.56], [0.92, 6.77, 33.14], [2.77, 1.52, 33.1], [0.92, 1.53, 31.3], [2.77, 6.77, 31.29], [0.92, 6.77, 29.43], [2.77, 1.53, 29.43], [0.93, 1.53, 27.58], [2.78, 6.77, 27.58], [0.93, 6.77, 25.7], [2.78, 1.53, 25.7], [0.93, 1.53, 23.82], [2.77, 6.77, 23.84], [0.92, 6.69, 21.97], [2.77, 1.54, 22.04], [0.92, 1.53, 20.21], [2.77, 6.73, 20.33], [0.92, 3.28, 33.14], [2.77, 5.02, 33.1], [0.92, 5.02, 31.3], [2.77, 3.28, 31.29], [0.92, 3.28, 29.43], [2.77, 5.02, 29.43], [0.93, 5.03, 27.58], [2.78, 3.28, 27.58], [0.93, 3.28, 25.7], [2.78, 5.03, 25.7], [0.93, 5.02, 23.85], [2.78, 3.28, 23.85], [0.92, 3.36, 21.95], [2.77, 5.01, 21.99], [0.92, 5.09, 19.55], [2.77, 3.32, 20.26]], "relaxed_positions_A": [[0.92, 4.84, 7.18], [0.93, 0.35, 7.8], [0.93, 2.63, 7.83], [2.78, 6.07, 7.88], [2.77, 3.86, 8.49], [2.77, 1.46, 8.95], [0.93, 5.47, 9.48], [0.92, 3.02, 10.12], [0.93, 0.73, 10.16], [2.77, 4.25, 10.72], [2.77, 6.54, 10.81], [2.77, 1.97, 11.45], [0.92, 4.97, 11.89], [0.92, 0.42, 12.47], [0.92, 2.7, 12.66], [2.77, 6.2, 13.06], [2.77, 3.92, 13.25], [2.77, 1.41, 13.9], [0.92, 5.56, 14.34], [0.92, 3.07, 14.87], [0.92, 0.81, 15.18], [2.77, 4.25, 15.56], [2.77, 6.54, 15.77], [2.77, 2.05, 16.29], [0.92, 4.93, 16.78], [0.92, 0.35, 17.37], [0.92, 2.6, 17.96], [2.77, 6.13, 18.08], [2.77, 3.86, 18.0], [2.77, 1.38, 18.61], [0.92, 6.81, 33.26], [2.77, 1.56, 33.23], [0.92, 1.56, 31.43], [2.77, 6.81, 31.41], [0.92, 6.81, 29.55], [2.77, 1.56, 29.55], [0.92, 1.56, 27.7], [2.77, 6.81, 27.7], [0.92, 6.81, 25.82], [2.77, 1.56, 25.82], [0.92, 1.56, 23.93], [2.77, 6.8, 23.94], [0.92, 6.74, 22.05], [2.77, 1.58, 22.13], [0.92, 1.59, 20.29], [2.77, 6.76, 20.39], [0.92, 3.31, 33.26], [2.77, 5.06, 33.23], [0.92, 5.06, 31.43], [2.77, 3.31, 31.41], [0.92, 3.31, 29.55], [2.77, 5.06, 29.55], [0.92, 5.06, 27.7], [2.77, 3.31, 27.7], [0.92, 3.31, 25.82], [2.77, 5.06, 25.82], [0.92, 5.06, 23.96], [2.77, 3.32, 23.95], [0.92, 3.39, 22.04], [2.77, 5.05, 22.08], [0.92, 5.12, 19.56], [2.77, 3.37, 20.34]], "largest_force_eV_per_A": 0.021}, "run_times": ["structure search with the learned potential PET-MAD and D3 (62 atoms): 129 s on 16 vCPUs (Intel Xeon).", "r²SCAN+rVV10 relaxation of a slab in our DFT code, 7 runs (30 to 62 atoms): 25 to 219 s each on 16 vCPUs (Intel Xeon).", "r²SCAN+rVV10 single point of a slab in our DFT code, 7 runs (30 to 62 atoms): 70 to 371 s each on 16 vCPUs (Intel Xeon)."]}